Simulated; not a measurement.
{"material": "amorphous Ti₆₅P₁₈Al₁₇", "family": "amorphous metals", "design": {"base": "Ti", "second": "Al", "second_percent": 17, "third": "P", "third_percent": 18, "fourth": null, "fourth_percent": 0}, "nominal_atomic_percent": {"Al": 17.0, "P": 18.0, "Ti": 65.0}, "method": "The learned potential PET-MAD-S 1.6 cooled 6 melts of about 100 atoms (starting temperature 2000 to 2500 K) at 22 to 27 K/ps, with its pressure corrected to DFT's, to 45% of their starting temperature, and then to 300 K in a few ps. r²SCAN then relaxed each glass's atoms and volume at 0 K. So fast a quench leaves more disorder than a real glass has, and the composition may really crystallise or unmix. VASP then calculated the cells in r²SCAN at one k-point, without spin. A cell counts as relaxed if no force is over 0.15 eV/Å. A learned potential proposes how the ions follow a strain, and directions in which it slides are pinned. That can leave one cell's modulus a fifth too high. The moduli are Voigt's averages, an upper bound. Neighbours are counted within the mean of their solid-angle shells (but within 0.4 Å of the sum of their covalent radii for a pair of B or P with B, Si, P or Ge), and their means are over the atoms. The mean bond length averages each kind of bond's median. In the list of neighbours alone, the pairs of Ti with any metal are instead counted up to the first minimum in each pair's radial distribution function, pooled over our metallic glasses: 3.70 Å for Al–Ti and 3.84 Å for Ti–Ti. Those minima are broad, and cutoffs that were 0.1 Å shorter would lower the count around Ti by 2%. The longest of those pairs needn't touch. The solid-angle shells leave out a large atom's furthest neighbours, so the mean coordination number is under this list's average of 12.9, and the mean bond length is shorter than it would be over this list's pairs. Counts up to those minima weren't in the check against measurements. The formation energy is from the elements' crystals and molecules, whose runs had their own cutoff and k-meshes, with no correction.", "check_against_measurements": {"summary": "Against measurements on amorphous metals, this method's mean error, and its root-mean-square error in a change, were: density 3% high and 9% (31 cases); Young's modulus 9% low and 17% (58 cases, and 2 with no value). Over amorphous materials of all sorts, they were 1% high and 2% for 50 bond lengths, and 1% high and 13% for 53 coordination numbers. No formation energy or thermal conductivity was compared. Magnetisations were compared almost only for alloys rich in Fe, Co and Ni. The spins start parallel, so a dilute alloy can keep a moment here and really be no ferromagnet, as Co₄₅Y₅₅ did, with 0.12 T.", "properties": {"density": {"bar": "missed, with an error in a change of 9%, against a bar of 5.5% and 80% for predicting no change", "least_change_taken_as_resolved": "10%"}, "Young's modulus": {"bar": "missed, with an error in a change of 17% (20% among films), against a bar of 11% and 81% for predicting no change", "least_change_taken_as_resolved": "22%"}}}, "density_g_per_cm3": {"mean": 4.295, "standard_error": 0.003, "cells": 6}, "youngs_modulus_gpa": null, "mean_coordination": {"mean": 11.833, "standard_error": 0.035, "cells": 6}, "mean_bond_length_angstrom": {"mean": 2.829, "standard_error": 0.004, "cells": 6}, "formation_energy_ev_per_atom": {"mean": -0.576, "standard_error": 0.005, "cells": 6}, "reuss_lower_bound_on_youngs_modulus_gpa": null, "neighbours": {"Al": {"Al": {"number": 2.02, "median_distance_angstrom": 2.758}, "P": {"number": 0.618, "median_distance_angstrom": 2.677}, "Ti": {"number": 9.069, "median_distance_angstrom": 2.836}}, "P": {"Al": {"number": 0.583, "median_distance_angstrom": 2.677}, "Ti": {"number": 8.269, "median_distance_angstrom": 2.549}}, "Ti": {"Al": {"number": 2.372, "median_distance_angstrom": 2.836}, "P": {"number": 2.29, "median_distance_angstrom": 2.549}, "Ti": {"number": 9.641, "median_distance_angstrom": 3.052}}}, "notes_on_the_results": {"why_null": "Values of youngs_modulus_gpa and reuss_lower_bound_on_youngs_modulus_gpa that aren't known to be sound are left out."}, "run_times": ["melt and quench on the learned potential PET-MAD-S 1.6 (with VASP's single points, to correct its pressure), 6 runs (98 to 102 atoms): 3,306 to 5,190 s each on 4 vCPUs (AMD EPYC, Intel Xeon).", "r²SCAN relaxation in VASP, 6 runs (98 to 102 atoms): 671 to 2,791 s each on 16 vCPUs (AMD EPYC, Intel Xeon).", "r²SCAN elastic constants in VASP, 6 runs (98 to 102 atoms): 1,280 to 2,583 s each on 16 vCPUs (AMD EPYC, Intel Xeon)."]}